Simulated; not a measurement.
{"formula": "Ba2(CN2)F2", "space_group": "P-3m1", "property": "phonon spectrum", "method": {"name": "harmonic phonons by finite displacements in r²SCAN", "program": "Our DFT code for the forces and phonopy 4.13 for the interpolation, with our own scripts for the force constants and sums", "known_error": "In our tests of r²SCAN, 11 of 136 crystals with a measured structure had an imaginary mode, and in 7 crystals whose lowest mode was at 20i to 73i cm⁻¹, VASP's lay within 9 cm⁻¹ of it."}, "notes": ["The LO–TO splitting is from Born charges and ε∞ found by perturbation theory in our DFT code with r²SCAN.", "The optical frequencies at Γ are without the shift of the longitudinal modes.", "The zone's boundary is listed only where a wave doubles the cell.", "A negative frequency is an imaginary one.", "The remaining notes are on the crystal's structure and ground state.", "The gap in r²SCAN is typically 20 to 30% too narrow, by our tests."], "caution": "Some of these results are doubtful; see the notes after them.", "values": {"has_imaginary_modes": null, "highest_frequency_cm-1": 2149, "optical_frequencies_at_gamma_cm-1": [49, 49, 142, 174, 177, 177, 190, 190, 202, 202, 229, 229, 240, 258, 658, 658, 1289, 2084], "highest_longitudinal_frequency_at_gamma_cm-1": 2149, "frequencies_at_zone_boundary_cm-1": {"A": [-7, -7, 49, 49, 77, 100, 179, 179, 184, 184, 210, 210, 226, 226, 232, 240, 331, 658, 658, 1289, 2149], "L": [60, 63, 81, 86, 128, 146, 160, 170, 178, 186, 187, 200, 206, 226, 238, 288, 295, 659, 662, 1288, 2012], "M": [64, 68, 80, 88, 125, 142, 153, 172, 180, 184, 196, 200, 212, 225, 230, 271, 308, 659, 663, 1288, 2013]}, "dispersion_cm-1": {"(ζ, 0, 0)": {"ζ = 0": [0, 0, 0, 49, 49, 142, 174, 177, 190, 190, 201, 202, 229, 229, 240, 258, 308, 658, 662, 1289, 2084], "ζ = 1/24*": [-3, 8, 16, 49, 51, 141, 174, 177, 190, 190, 201, 202, 229, 229, 240, 259, 307, 658, 662, 1289, 2083], "ζ = 1/8*": [12, 24, 48, 55, 67, 137, 172, 178, 189, 191, 196, 200, 227, 228, 239, 266, 305, 658, 662, 1289, 2072], "ζ = 1/4": [35, 45, 66, 90, 98, 123, 165, 178, 182, 191, 191, 198, 221, 227, 237, 280, 300, 659, 662, 1289, 2045], "ζ = 3/8*": [55, 59, 76, 100, 119, 129, 156, 174, 178, 187, 194, 199, 214, 227, 233, 278, 305, 659, 663, 1288, 2021], "ζ = 1/2": [64, 68, 80, 88, 125, 142, 153, 172, 180, 184, 196, 200, 212, 225, 230, 271, 308, 659, 663, 1288, 2013]}, "(ζ, ζ, 0)": {"ζ = 0": [0, 0, 0, 49, 49, 142, 174, 177, 190, 190, 201, 202, 229, 229, 240, 258, 308, 658, 662, 1289, 2084], "ζ = 1/6*": [40, 58, 77, 100, 101, 118, 162, 177, 182, 188, 194, 197, 217, 229, 236, 286, 294, 659, 662, 1289, 2036], "ζ = 1/4": [59, 83, 88, 107, 119, 128, 156, 167, 180, 184, 199, 199, 206, 227, 233, 285, 294, 660, 662, 1288, 2012], "ζ = 1/3*": [74, 74, 95, 123, 123, 128, 155, 171, 171, 182, 199, 199, 214, 214, 235, 289, 289, 661, 661, 1288, 2006], "ζ = 1/2": [64, 68, 80, 88, 125, 142, 153, 172, 180, 184, 196, 200, 212, 225, 230, 271, 308, 659, 663, 1288, 2013]}, "(0, 0, ζ)": {"ζ = 0": [0, 0, 0, 49, 49, 142, 177, 177, 190, 190, 202, 202, 220, 229, 229, 240, 332, 658, 658, 1289, 2149], "ζ = 1/8*": [-3, -3, 22, 49, 49, 138, 178, 178, 189, 189, 203, 203, 222, 229, 229, 240, 332, 658, 658, 1289, 2149], "ζ = 1/4*": [-5, -5, 44, 49, 49, 126, 178, 178, 187, 187, 206, 206, 226, 228, 228, 240, 332, 658, 658, 1289, 2149], "ζ = 3/8*": [-7, -7, 49, 49, 65, 111, 179, 179, 185, 185, 209, 209, 226, 226, 230, 240, 331, 658, 658, 1289, 2149], "ζ = 1/2": [-7, -7, 49, 49, 77, 100, 179, 179, 184, 184, 210, 210, 226, 226, 232, 240, 331, 658, 658, 1289, 2149]}}, "density_of_states": {"bin_width_cm-1": 200, "percent_of_modes": [54, 27, 0, 10, 0, 0, 5, 0, 0, 0, 5], "percent_imaginary": "<0.1"}, "mean_frequency_cm-1": null, "zero_point_energy_meV_per_atom": null, "vibrational_entropy_J_per_K_mol_atoms": null, "isochoric_heat_capacity_J_per_K_mol_atoms": null}, "structure": {"cell": {"a": 4.349, "c": 8.614}, "sites": [["Ba", "2d", "1/3", "2/3", 0.2908], ["C", "1a", 0, 0, 0], ["N", "2c", 0, 0, 0.143], ["F", "2d", "1/3", "2/3", 0.5984]], "relaxed_in": "r²SCAN", "starting_structure": "a calculated one, made by putting other elements into a structure from the Materials Project or the Crystallography Open Database and relaxing it with the learned potential PET-OMat"}, "ground_state": {"method": "r²SCAN", "program": "our DFT code", "energy_above_hull_meV_per_atom": 6, "magnetic_order": "none"}, "notes_on_the_results": {"notes": ["The force constants are from frozen waves at 8 distinct wavevectors, on a superlattice that is at least 17 Å across. One more wave was calculated, where the interpolation was imaginary.", "It isn't settled whether any mode is imaginary. The lowest calculated mode is 7i cm⁻¹ at A. That mode's stiffness is within the calculation's noise of zero. It has 79% of its kinetic energy on Ba, 11% on F and 10% on N, and moves the atoms mostly perpendicular to c. N moves furthest.", "The sums over the modes don't count as values, since they need every mode to be real, which is in doubt. With every imaginary mode taken as a real one of the same size, the sums over the zone give a mean frequency of 358 cm⁻¹, a zero-point energy of 66.5 meV per atom, and at 298 K an entropy of 28.0 and a heat capacity of 20.1 J/(K·mol of atoms). The lowest gap in the spectrum runs from 332 to 658 cm⁻¹.", "The dispersion's lines are in the reciprocal axes of the conventional cell, and run from Γ up to the wave that doubles the primitive cell. A point with * is interpolated, which is least sure for the lowest branches, and can make a real mode imaginary. At ζ = 0 the longitudinal modes have their shift for that direction. Here the interpolation may well make the lowest modes too soft."]}, "run_times": {"this_property": ["Our DFT code, r²SCAN single point, 18 runs: from 6 s (7 atoms, 81 k-points) to 25 s (21 atoms, 27 k-points) on 4 vCPUs (AMD EPYC), summing to 5.6 min.", "Our DFT code, r²SCAN single point, 46 runs: from 9 s (14 atoms, 96 k-points) to 24 s (28 atoms, 48 k-points) on 16 vCPUs (AMD EPYC), summing to 12 min.", "Our DFT code, r²SCAN DFPT permittivity and Born charges with their ground state (7 atoms, 81 k-points, further k-points of its own for the field's response): 15 s on 4 vCPUs (AMD EPYC).", "phonopy, phonon spectrum and thermal properties from given force constants (7 atoms): 2 s on 4 vCPUs (AMD EPYC).", "phonopy, phonon density of states from given force constants (7 atoms): 2 s on 4 vCPUs (AMD EPYC).", "phonopy, phonon dispersion from given force constants (7 atoms): 2 s on 4 vCPUs (AMD EPYC).", "Together these used 3.6 vCPU-hours."]}}